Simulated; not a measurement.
{"formula": "CuBSeS", "space_group": "Cc", "property": "point defect", "of": {"defect": "S on B's site"}, "method": {"name": "r²SCAN supercell at one k-point, searched from several starting structures in PBEsol, corrected for its size, and set against HSE06's band edges", "program": "VASP 6.6.1, with our DFT code for the band edges and the permittivity, and pydefect 0.10.1 for the correction"}, "notes": ["Charges from +3 to −3 were calculated, in a supercell of 64 atoms whose images lie 10.3 Å apart. There, at one mean-value k-point, away from Γ, VASP relaxed 27 defect structures with PBEsol, and then, with r²SCAN, the best at each charge that the defect held. A relaxation stops, often at its first step in the second functional, once it is predicted to gain under 4 meV more in the first or 8 meV in the second, and that gain is counted. One that runs out of steps may have up to 50 meV left. The size correction (after Kumagai and Oba) uses a static permittivity of 9.3 to 9.8 by axis.", "Only the nearest neighbours are listed, so longer bonds may be left out.", "The remaining notes are on the crystal's structure and ground state.", "r²SCAN puts Cu's and Ag's filled d levels too high, so such a compound's gap is typically 0.6 to 1.1 eV too narrow, and can close."], "caution": "Some of these results are doubtful; see the notes after them.", "structure": {"cell": {"a": 7.272, "b": 7.272, "c": 5.846, "beta": 127.08}, "sites": [["Cu", "4a", 0, 0.137, 0], ["B", "4a", 0.0228, 0.385, 0.5011], ["Se", "4a", 0.165, 0.1479, 0.7502], ["S", "4a", 0.1161, 0.4019, 0.2516]], "relaxed_in": "r²SCAN", "starting_structure": "a calculated one from the Open Quantum Materials Database"}, "values": {"host_band_gap_eV": 2.37, "stable_charges": null, "transition_levels": [{"charges": "0/-1", "above_valence_band_eV": null, "below_conduction_band_eV": null}, {"charges": "-1/-2", "above_valence_band_eV": 1.7, "below_conduction_band_eV": 0.68}, {"charges": "-2/-3", "above_valence_band_eV": 2.17, "below_conduction_band_eV": 0.21}], "formation_energy_with_fermi_level_at_valence_band_top_eV": {"0": null, "-1": 4.65, "-2": 6.35, "-3": 8.52}, "formation_energy_with_fermi_level_in_mid_gap_eV": 3.46, "growth_for_these_energies": {"favours_the_defect": "most", "chemical_potentials_from_elements_at_0_K_eV": {"S": -0.58, "B": -0.38}, "in_equilibrium_with": ["the phases into which the crystal would decompose, in its place", "solid BS from our own calculations", "solid B₂S₃ from our own calculations"]}, "opposite_growth": {"chemical_potentials_from_elements_at_0_K_eV": {"S": -0.66, "B": -0.3}, "in_equilibrium_with": ["the phases into which the crystal would decompose, in its place", "solid BS from our own calculations", "solid CuBS₂ from the Materials Project", "solid CuB₄S₂ from our own calculations"], "adds_to_formation_energy_eV": 0.15}, "unpaired_electrons": {"0": 1, "-1": 0, "-2": 1, "-3": 0}}, "ground_state": {"method": "r²SCAN", "program": "our DFT code", "energy_above_hull_meV_per_atom": 35, "magnetic_order": "none"}, "notes_on_the_results": {"notes": ["Aligned by the mean electrostatic potential, HSE06's valence-band top lies 0.62 eV below r²SCAN's, and its conduction-band bottom 0.09 eV above r²SCAN's, whose gap is 1.66 eV with the supercell's settings. Unless it is said below, a deep level stays put while those edges move, so its depth changes by that edge's shift.", "It isn't clear whether one of its orbitals shifts with a band edge from r²SCAN to HSE06, which leaves its donor level (between 1.95 and 2.37 eV below the conduction-band bottom) unsettled.", "At a charge of +1, it has 2 S at 2.21 Å and 2 Se at 2.48 to 2.83 Å, where B had 2 S at 1.95 Å and 2 Se at 2.09 Å, and lies 0.8 Å off the site. At a charge of 0, with one unpaired electron and 54% of the atoms' spin on two S and one Cu, it has 2 S at 2.06 to 2.48 Å, 1 Cu at 2.33 Å and 1 Se at 2.50 Å, where B had 2 S at 1.95 Å and 2 Se at 2.09 Å (of which 1 Se is now 3.39 Å away), and lies 1.4 Å off the site. At a charge of −1, it has 2 S at 2.25 Å and 1 Se at 2.30 Å, where B had 2 S at 1.95 Å and 2 Se at 2.09 Å (of which 1 Se is now 3.04 Å away), and lies 0.9 Å off the site. At a charge of −2, with one unpaired electron and 62% of the atoms' spin on one S, one Cu and one Se, it has 1 S at 2.04 Å and 2 Cu at 2.47 Å, where B had 2 S at 1.95 Å and 2 Se at 2.09 Å (of which 2 Se are now 2.89 to 3.02 Å away and 1 S is now 2.51 Å away), and lies 1.2 Å off the site, and one S atom has moved 1.0 Å away from the defect's site, and one S and one Se have formed a bond of 2.69 Å. At a charge of −3, it has 1 S at 2.04 Å and 2 Cu at 2.36 Å, where B had 2 S at 1.95 Å and 2 Se at 2.09 Å (of which 2 Se are now 3.02 to 3.06 Å away and 1 S is now 2.56 Å away), and lies 1.3 Å off the site, and one S atom has moved 1.2 Å away from the defect's site, and one S and one Se have formed a bond of 2.64 Å.", "These energies put the crystal 35 meV per atom above its competing phases of other formulas, so it is taken as level with them, which narrows the chemical potentials' range or fixes them.", "The following capture's numbers are only for information, and aren't settled, since the energy of one of its two charges isn't. At a charge of 0 the defect can capture an electron from the conduction-band bottom, which frees 1.31 eV. The atoms then move, by 5.8 amu^½ Å in mass-weighted distance, and give 0.16 eV to phonons, so the emission peaks at 1.15 eV. Of that relaxation, 0.04 eV is the correction for the cell's size, mostly for the ions' polarisation beyond it. The motion and its forces are only those within the cell. By the forces that set off that motion, the phonons' mean energy is 42 meV. That makes the band 0.19 eV wide at half its height in the cold, and 0.23 eV at 300 K. The classical barrier to capture and the Huang–Rhys factor are too sensitive to the small forces that were left on the initial structure to be given. Any error in HSE06's gap passes into these energies. Stiff modes rule the phonons' mean energy, and far softer ones the atoms' motion, so a Huang–Rhys factor made from that energy couldn't be trusted. In our tests in GaN, this method's emission peaks were 0.15 to 0.9 eV too low.", "That near the conduction-band bottom, and at so high a charge, (−2/−3) may not lie in the gap at all, given the error of the correction for the cell's size.", "This method gives each carrier all of its band edge's move from r²SCAN to HSE06, or none of it, though a carrier may really take a part. Carriers that several atoms near the defect share are given none, which may leave the calculated state too low at a charge of +1, 0 and −2. So the energy at a charge of +1 or 0 turns on that, and isn't settled. That leaves the list of stable charges and the levels (+1/0) and (0/−1) unsettled.", "These further numbers aren't settled. At a charge of 0 the search for a trapped hole found one that is bound by 0.69 eV, but only 19% of it lies on its leading atom. The distortion that traps the hole costs 0.15 eV, so that its light would peak at 1.53 eV.", "The energy at a charge of +1 turns on whether one of its orbitals shifts with a band edge from r²SCAN to HSE06, so neither that nor its levels are settled. Whether a charge more positive than 0 is stable isn't known, since that turns on an energy that this method can't give.", "These numbers aren't settled, and are only for information. The charges that came out stable are +1, 0, −1, −2 and −3. With the Fermi level at the valence-band top, the formation energy came out at 3.16 eV at a charge of +1 and 3.58 eV at 0. Counted from the valence-band top, the runs put the level (+1/0) at 0.42 eV and the level (0/−1) at 1.07 eV."], "on_the_method": {"known_error": "This sort of defect wasn't checked systematically, but donors' levels deeper than 0.1 eV were 0.4 eV from measured ones on average, and anion vacancies' 0.6 eV; formation energies were 0.5 eV off for Schottky and Frenkel pairs, nearly all in halides, and a like calculation of neutral oxygen vacancies was 0.8 eV off."}}, "run_times": {"this_property": ["Our DFT code, r²SCAN single point (8 atoms, 75 k-points): 12 s on 4 vCPUs (AMD EPYC).", "Our DFT code, HSE06 single point with band energies (8 atoms, 75 k-points, bands at 2 k-points): 49 s on 16 vCPUs (AMD EPYC).", "Our DFT code, r²SCAN single point with band energies (8 atoms, 150 k-points, bands at 4 k-points): 15 s on 4 vCPUs (AMD EPYC).", "Our DFT code, r²SCAN DFPT Γ-point phonons, permittivity and Born charges with their ground state (8 atoms, 120 k-points, further k-points of its own for the field's response): 44 s on 16 vCPUs (AMD EPYC).", "pydefect, finite-size charge corrections, 38 runs: 2 to 4 s each on 4 vCPUs, summing to 92 s.", "Its runs, timed or not, include those on the perfect crystal, and any on an element, but not those behind its hull of competing phases."]}}